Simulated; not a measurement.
{"formula": "SrPdPt2Ge2", "space_group": "P-3m1", "property": "optical response and colour of a metal", "method": {"name": "r²SCAN", "program": "dft", "known_error": "In our tests on 21 metals, its reflectance near 633 nm missed the measured one by 4 percentage points in the median, but by 19 to 28 in copper, TiN and AuAl₂, and in an earlier test by 38 in VN."}, "notes": ["The spectrum is that of independent particles, without local fields or spin–orbit coupling. The free electrons' damping isn't calculated, but taken as 0.1 eV. The transitions between bands are smeared by 0.1 eV, and their lifetimes, which would smooth peaks and dips, are left out.", "The lowest plasmon is taken as the first energy at which ε₁ rises through zero with an ε₂ under 2, or under 5 if that zero is sharp. The strongest peak of energy loss can lie far higher. Over 8 eV ε₁ often grazes zero, so the plasmon can be many eV wide, and another zero could have counted. Its energy hasn't been tested against measurement."], "structure": {"cell": {"a": 4.303, "c": 7.23}, "sites": [["Sr", "1a", 0, 0, 0], ["Pd", "1b", 0, 0, 0.5], ["Pt", "2d", "1/3", "2/3", 0.3189], ["Ge", "2d", "1/3", "2/3", 0.6875]], "relaxed_in": "r²SCAN", "starting_structure": "a calculated one from the Alexandria database"}, "values": {"unscreened_plasma_energy_of_free_electrons_eV": 5.85, "least_unscreened_plasma_energy_over_polarisations_eV": 1.84, "polarisation_of_plasmon_and_onset": "across c", "lowest_plasmon_eV": 13.7, "interband_onset_eV": null, "reflectance_percent": {"450 nm": 47, "550 nm": 59, "633 nm": 59, "650 nm": 60}, "permittivity_at_633_nm": {"ε1": -2.6, "ε2": 8.3}, "interband_ε2": {"0.5 eV": 56, "0.75 eV": 21, "1 eV": 14, "1.25 eV": 12, "1.5 eV": 8.7, "2 eV": 7.8, "3 eV": 8.8, "5 eV": 6.5}, "plasmonic_quality_−ε1/ε2_at_633_nm": 0.31, "colour_CIELAB": {"L*": 81, "a*": -3, "b*": 11, "C*": 11}, "sunlight_absorbed_by_an_opaque_piece_percent": 38, "daylight_through_a_10_nm_film_percent": 36, "width_of_hyperbolic_range_eV": 1.81, "absorption_of_a_small_sphere_in_water_um2_per_um3": {"400 to 700 nm": 26, "700 to 1350 nm": 3.1}, "mean_interband_ε2_from_800_to_2500_nm": 19}, "ground_state": {"method": "r²SCAN", "program": "dft", "energy_above_hull_meV_per_atom": 11, "magnetic_order": "none"}, "notes_on_the_results": {"notes": ["A reflectance is a flat surface's at normal incidence, and the colour is that of its mirror reflection in daylight. They and ε are means over polarisations. The film is free-standing, and the sunlight is AM1.5G. The sphere is far smaller than the wavelength, and a value for a range is a mean over photon energy.", "The crystal is so anisotropic that the film is calculated from the whole tensor of ε, and not from its mean. The film's value is the daylight that passes through flat grains which are much wider than the wavelength, averaged over all their orientations, for unpolarised light that falls face on. A single crystal 10 nm thick would pass 32 to 44%, depending on its orientation. A film whose grains are far smaller than its thickness would pass 36%, by Bruggeman's effective medium. We haven't tested either model of the grains against a measured film, and grains of a size between them can give a value outside both.", "The free electrons' plasma energy is 5.85 eV (7.1 across c and 1.8 along c). The plasmon is given for light polarised across c, where the crystal conducts best. That polarisation's ε₁ first rises through zero at 3.33 eV, but with an ε₂ of 6.1 that is too damped to count as a plasmon. The lowest zero that is sharp, or has little loss, is the plasmon at 13.70 eV.", "Up to 8 eV, the mean ε₂ of the transitions between bands has local peaks of 9.4 at 2.8 eV and 5.8 at 6.6 eV. For light polarised across c, the ε₂ of the transitions between bands is already over 1 at 0.3 eV, the lowest energy that is looked at, so no onset is given. A clear window, in which it stays under 1 just above the plasmon, is looked for only where the plasmon lies under 5 eV.", "At 633 nm, by axis, ε is −10 + 8.6i across c and 13 + 7.6i along c. Depending on the polarisation, it reflects 71% across c and 37% along c, a contrast of 34 points.", "Between 0.5 and 5 eV, a small sphere of it in water absorbs with its most prominent peak at 2.80 eV, where its cross-section for each volume is 41 μm² per μm³ and ε is −2.3 + 5.1i for the polarisation that absorbs most. By 5 eV that cross-section has risen further, to 62. The sphere's plasmon needs ε₁ near −3.5 and a small ε₂.", "From 0.68 eV to 2.49 eV the crystal is hyperbolic: ε₁ is negative for one polarisation and positive for another, and in both larger in size than ε₂. The loss matters least at 1.04 eV, where ε is −50 + 22i across c and 13 + 6.4i along c. Its lower end is set by the positive ε₁, and just beyond it ε is 7.6 + 7.8i along c. Its upper end is set by the negative ε₁, and just beyond it ε is −5.2 + 5.3i across c."]}, "run_times": {"this_property": ["r²SCAN single point with independent-particle optics (6 atoms, 600 k-points, 102 bands, k·p interpolation between the k-points): 67 s on 4 vCPUs (AMD EPYC)."]}}